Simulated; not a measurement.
{"material": "Ni₃B on GaAs(001)", "family": "metallic compounds on III–V and II–VI semiconductors", "design": {"semiconductor": "GaAs", "face": "(001)", "contact": "Ni3B"}, "name": "Ni₃B on GaAs(001)", "semiconductor": "GaAs", "semiconductor_face": "(001)", "contact": "Ni3B", "contact_structure": "relaxed from COD 8102955", "contact_space_group": "Pnma", "spin": "none, so any magnetic order is left out", "terminating_element": null, "segregated_element": null, "method": "Periodic cells of alternating semiconductor and contact, each with two interfaces and its own orientation of the contact, which takes the strain. The learned potential PET-MAD chose each cell's endings and arrangement. Our DFT code then relaxed all but the semiconductor's middle in r²SCAN (PAW, 480 eV). A barrier joins r²SCAN's Fermi level to the bulk's HSE06 band edges through the electrostatic potential in that middle, with spin–orbit coupling in the valence edge. It and the interface energy are means of the cell's two interfaces. The interface energy is against the bulk semiconductor and the strained contact, whose strain energy is the learned potential's, at the chemical potentials given, which are in the middle of any range that is left free, and against the pure element for any added atoms. That with no reservoir has each cell at the potentials that favour it least, of those that the two crystals allow. A relaxation has settled once its forces are under 0.12 eV/Å and the next step promises under 0.03 eV, or once they are under 0.35 eV/Å and two steps have gained under 0.03 eV.", "check_against_measurements": {"summary": "This method failed its comparison with measurements on such contacts. Against 47 published barriers of cleanly laid contacts on III–V crystals, nearly all pure metals and two on an antimony-covered face, it was 0.30 eV off (root mean square), and 0.19 eV too low on average. The difference between two contacts on one crystal was 0.22 eV off, which is worse than the 0.17 eV of predicting none, though the difference between two semiconductors under one metal did beat that. These compounds, the ordered alloys and interface energies are unchecked. So these values are this method's, and aren't known to be a real contact's.", "properties": {}}, "notes": ["with one cell, the barrier is that of the arrangement found, and another search could give a different one", "arsenic's chemical potential is against its layers as r²SCAN relaxed them, which lie much further apart than in grey arsenic", "every interface is clean and at 0 K; the search lets the outer 3 to 4 Å of each crystal mix, which for a reactive metal can take up most or all of the contact, as that may be only 11 Å thick", "the search is short and can miss the lowest arrangement, and the barriers have no image lowering or band bending", "the k-mesh is shifted to leave out the zone's centre, so states at a band's very edge aren't sampled; a negative barrier means that the Fermi level lies in the band, and its size is rough", "VASP supplied the band edges' small steps from the k-mesh to the true extrema, and the spin–orbit shift"], "caution": "Some of these results are doubtful; see the notes after them.", "electron_barrier_eV": 0.55, "hole_barrier_eV": 0.67, "hse06_band_gap_eV": 1.23, "interface_energy_J_per_m2": 1.11, "interface_energy_with_no_reservoir_J_per_m2": 1.48, "values_are": "means over the cells", "cells_without_a_result": 0, "barrier_standard_error_eV": 0.14, "barrier_standard_error_is": "from the 0.14 eV by which such a contact's cells usually scatter", "chemical_potentials_against_the_elements_eV": {"Ga": -0.45, "As": -0.45, "Ni": -0.16, "B": -0.48}, "cells": [{"contact_face": "(111)", "contact_strains_percent": [3.5, -5.8], "area_angstrom2": 96.5, "formula": "As54B32Ga48Ni107", "electron_barrier_eV": 0.55, "hole_barrier_eV": 0.67, "interface_energy_J_per_m2": 1.11, "rough_electron_barriers_at_the_semiconductors_upper_and_lower_faces_from_the_field_in_its_middle_eV": [0.48, 0.63], "k_mesh": [4, 2, 1], "largest_force_eV_per_angstrom": 0.046, "relaxation_settled": true, "thickest_mixed_layer_angstrom": 0.6, "contact_atoms": 139, "contact_atoms_over_3.6_angstrom_from_the_semiconductors": 79, "structure_from_the_learned_potential": {"lattice_angstrom": [[-8.019, 0.0, 0.0], [-4.01, -12.029, 0.0], [-0.963, 2.303, 37.113]], "species": ["Ni", "Ni", "Ni", "Ni", "Ni", "B", "Ni", "B", "Ni", "Ni", "Ni", "Ni", "B", "B", "B", "B", "Ni", "Ni", "Ni", "Ni", "B", "B", "Ni", "Ni", "Ni", "Ni", "Ni", "Ni", "Ni", "As", "Ni", "Ni", "Ni", "Ni", "Ni", "Ni", "Ni", "As", "As", "As", "As", "As", "Ga", "Ga", "Ga", "Ga", "Ga", "Ga", "As", "As", "As", "As", "As", "As", "Ga", "Ga", "Ga", "Ga", "Ga", "Ga", "As", "As", "As", "As", "As", "As", "Ga", "Ga", "Ga", "Ga", "Ga", "Ga", "As", "As", "As", "As", "As", "As", "Ga", "Ga", "Ga", "Ga", "Ga", "Ga", "As", "As", "As", "As", "As", "As", "Ga", "Ga", "Ga", "Ga", "Ga", "Ga", "As", "As", "As", "As", "As", "As", "Ga", "Ga", "Ga", "Ga", "Ga", "Ga", "As", "As", "As", "As", "As", "As", "Ga", "Ga", "Ga", "Ga", "Ga", "Ga", "As", "As", "As", "As", "As", "As", "Ga", "Ga", "Ga", "Ga", "Ga", "Ga", "As", "As", "As", "As", "As", "As", "Ni", "Ni", "Ni", "Ni", "Ni", "Ni", "Ni", "Ni", "Ni", "Ni", "Ni", "Ni", "Ni", "B", "B", "Ni", "Ni", "Ni", "Ni", "B", "B", "B", "Ni", "B", "Ni", "Ni", "Ni", "Ni", "B", "B", "Ni", "Ni", "Ni", "Ni", "Ni", "Ni", "Ni", "Ni", "Ni", "Ni", "Ni", "Ni", "Ni", "Ni", "Ni", "B", "B", "Ni", "Ni", "Ni", "Ni", "B", "B", "B", "B", "Ni", "Ni", "Ni", "Ni", "B", "B", "Ni", "Ni", "Ni", "Ni", "Ni", "Ni", "Ni", "Ni", "Ni", "Ni", "Ni", "Ni", "Ni", "Ni", "Ni", "Ni", "B", "B", "Ni", "Ni", "Ni", "Ni", "B", "B", "B", "B", "Ni", "Ni", "Ni", "Ni", "B", "B", "Ni", "Ni", "Ni", "Ni", "Ni", "Ni", "Ni", "Ni", "Ni", "Ni"], "cartesian_positions_angstrom": [[-8.239, -8.734, -15.101], [-2.171, -2.753, -15.072], [-10.065, -10.608, -15.071], [-3.996, -4.614, -15.008], [-6.528, -0.94, -14.603], [-0.801, -1.371, -14.605], [-4.568, -6.932, -14.628], [-6.831, -7.387, -14.601], [-4.419, -2.166, -14.203], [-10.524, -8.081, -14.233], [-8.475, -6.426, -14.192], [-2.477, -0.455, -14.177], [-5.614, -10.711, -14.148], [-7.467, -4.696, -14.081], [-2.86, -6.074, -13.886], [-4.796, -0.307, -13.783], [-7.891, -2.826, -13.713], [-7.825, -10.599, -13.695], [-5.927, -8.832, -13.709], [-1.733, -4.536, -13.541], [-9.52, -9.545, -13.508], [-3.406, -3.625, -13.438], [-3.848, -10.093, -13.388], [-5.683, -4.074, -13.244], [-0.263, -0.513, -12.828], [-6.279, -6.462, -12.813], [-8.098, -8.389, -12.62], [-9.944, -11.312, -12.554], [-2.168, -2.255, -12.51], [-4.236, -7.769, -12.438], [-6.024, -1.74, -12.289], [-9.914, -6.663, -12.23], [-3.9, -5.286, -12.115], [-7.846, -4.711, -12.095], [-5.958, -10.819, -12.119], [-3.839, -0.539, -12.04], [-10.382, -8.988, -11.746], [-4.206, -2.924, -11.488], [-8.073, -2.503, -11.416], [-8.054, -10.328, -11.247], [-3.842, -10.853, -11.164], [-7.929, -6.748, -11.052], [-5.609, -5.694, -10.404], [-2.418, -5.82, -10.141], [-2.138, -1.933, -10.02], [-6.073, -1.873, -9.885], [-5.896, -10.046, -9.783], [-9.993, -9.994, -9.58], [-5.894, -7.87, -8.694], [-6.021, -3.986, -8.604], [-2.062, -3.963, -8.578], [-10.062, -7.835, -8.512], [-2.013, -0.04, -8.44], [-5.988, -0.01, -8.331], [-7.937, -7.956, -7.215], [-8.038, -4.052, -7.174], [-4.042, -4.015, -7.123], [-4.027, -8.021, -7.084], [-0.029, -0.046, -6.994], [-3.964, -0.016, -6.965], [-8.009, -6.017, -5.706], [-8.02, -2.074, -5.674], [-4.02, -6.009, -5.68], [-4.011, -2.047, -5.646], [-8.003, -9.96, -5.708], [-4.018, -10.025, -5.665], [-6.015, -10.024, -4.253], [-6.015, -6.015, -4.253], [-10.024, -10.024, -4.253], [-10.024, -6.015, -4.253], [-2.005, -2.005, -4.253], [-6.015, -2.005, -4.253], [-6.015, -8.019, -2.835], [-6.015, -4.01, -2.835], [-10.024, -8.019, -2.835], [-2.005, -4.01, -2.835], [-2.005, 0.0, -2.835], [-6.015, 0.0, -2.835], [-4.01, -12.029, -1.418], [-4.01, -8.019, -1.418], [-8.019, -12.029, -1.418], [-8.019, -8.019, -1.418], [-8.019, -4.01, -1.418], [-4.01, -4.01, -1.418], [-4.01, -10.024, 0.0], [-4.01, -6.015, 0.0], [-8.019, -10.024, 0.0], [-8.019, -6.015, 0.0], [-8.019, -2.005, 0.0], [-4.01, -2.005, 0.0], [-6.015, -2.005, 1.418], [-10.024, -10.024, 1.418], [-2.005, -2.005, 1.418], [-6.015, -10.024, 1.418], [-6.015, -6.015, 1.418], [-2.005, -6.015, 1.418], [-10.024, -12.029, 2.835], [-10.024, -8.019, 2.835], [-6.015, -12.029, 2.835], [-6.015, -8.019, 2.835], [-6.015, -4.01, 2.835], [-2.005, -4.01, 2.835], [-4.01, -4.01, 4.253], [-8.019, -12.029, 4.253], [-8.019, -4.01, 4.253], [-4.01, -12.029, 4.253], [-4.01, -8.019, 4.253], [-8.019, -8.019, 4.253], [-4.014, -2.019, 5.676], [-8.011, -10.027, 5.68], [-8.013, -2.017, 5.696], [-3.992, -10.033, 5.67], [-4.025, -6.001, 5.652], [-8.041, -5.995, 5.706], [-5.991, -10.034, 7.07], [-6.0, -5.974, 7.082], [-10.015, -10.049, 7.095], [-2.015, -2.043, 7.093], [-2.066, -5.946, 7.101], [-6.0, -2.056, 7.119], [-10.106, -7.99, 8.462], [-5.99, -8.001, 8.459], [-2.002, -0.026, 8.49], [-5.938, -0.044, 8.536], [-5.948, -4.036, 8.614], [-2.119, -3.979, 8.623], [-8.053, -7.938, 9.735], [-7.995, -0.196, 9.824], [-8.039, -4.102, 9.854], [-4.04, -8.071, 9.943], [-7.945, -11.919, 9.976], [-4.057, -3.775, 10.302], [-8.153, -9.828, 11.254], [-4.138, -10.298, 11.401], [-7.706, -2.064, 11.478], [-7.884, -6.329, 11.624], [-3.765, -5.942, 11.656], [-3.37, -1.002, 12.177], [-8.243, -4.151, 12.196], [-4.184, -8.148, 12.301], [-6.134, -9.807, 12.41], [-5.732, -1.289, 12.498], [-10.138, -9.612, 12.521], [-9.95, -7.019, 12.626], [-4.111, -3.188, 12.682], [-7.955, -0.242, 12.812], [-5.872, -6.459, 12.839], [-1.608, -2.281, 13.073], [-7.848, -8.345, 13.247], [-8.313, -11.014, 13.318], [-2.383, -4.695, 13.416], [-10.4, -11.323, 13.539], [-4.592, -5.068, 13.548], [-6.282, -4.141, 13.738], [-6.076, -11.864, 13.854], [-4.126, -10.111, 13.866], [-8.162, -5.857, 13.941], [-3.004, -8.46, 13.949], [-5.362, -2.454, 14.094], [-8.608, -3.954, 14.211], [-7.5, -2.216, 14.344], [-6.703, -10.05, 14.336], [-3.682, -6.6, 14.372], [-5.624, -8.318, 14.424], [-5.604, -0.547, 14.737], [-3.525, -1.682, 14.683], [-1.176, -1.28, 14.804], [-7.237, -7.305, 14.872], [-9.525, -7.686, 14.935], [-9.987, -10.105, 15.133], [-4.073, -4.052, 15.154], [-11.863, -11.934, 15.337], [-5.883, -5.916, 15.307], [-1.737, -3.023, 15.514], [-7.724, -9.018, 15.673], [-1.878, -5.377, 15.722], [-7.796, -11.345, 15.737], [-5.704, -2.494, 16.038], [-3.691, -8.498, 15.88], [-7.558, -4.247, 15.991], [-5.504, -10.291, 16.05], [-8.01, -6.585, 16.542], [-2.012, -0.654, 16.476], [-10.388, -7.122, 16.611], [-4.31, -1.083, 16.484], [-4.02, -6.115, 16.82], [-5.984, -0.099, 16.994], [-5.909, -7.854, 16.868], [-7.942, -1.841, 16.834], [-3.054, -4.377, 16.939], [-9.026, -10.388, 16.958], [-6.228, -5.986, 17.326], [-0.237, 0.024, 17.329], [-3.397, -2.511, 17.411], [-9.383, -8.534, 17.462], [-5.287, -4.268, 17.469], [-11.311, -10.261, 17.406], [-6.974, -3.266, 17.707], [-4.979, -9.298, 17.752], [-9.306, -3.725, 17.785], [-7.274, -9.766, 17.866], [-9.792, -6.096, 18.232], [-3.766, -0.115, 18.225], [-3.611, -7.933, 18.309], [-5.603, -1.93, 18.404], [-7.452, -5.004, 18.526], [-5.434, -11.042, 18.559], [-7.584, -7.371, 18.768], [-1.573, -1.36, 18.746], [-3.407, -4.456, 18.94], [-9.442, -10.499, 18.958], [-5.231, -6.28, 19.091], [-7.256, -0.286, 19.122], [-5.75, -8.665, 19.481], [-7.761, -2.672, 19.452], [-8.083, -9.138, 19.557], [-2.032, -3.107, 19.546], [-9.767, -8.158, 19.867], [-3.716, -2.128, 19.871], [-3.647, -9.868, 19.867], [-5.641, -3.862, 19.903], [-8.801, -6.433, 20.007], [-2.76, -0.411, 20.019], [-4.004, -7.983, 20.29], [-6.042, -1.992, 20.355], [-9.118, -4.54, 20.432], [-7.115, -10.562, 20.454], [-3.012, -6.267, 20.429], [-5.022, -0.272, 20.466], [-4.663, -5.272, 20.775], [-10.711, -11.288, 20.775], [-7.044, -5.732, 20.791], [-5.008, -11.758, 20.823], [-7.556, -8.1, 21.208], [-1.491, -2.102, 21.247], [-9.333, -9.953, 21.377], [-3.297, -3.92, 21.337], [-5.214, -7.015, 21.505], [-7.175, -0.998, 21.616], [-5.331, -9.364, 21.749], [-7.329, -3.344, 21.725]]}, "structure_relaxed_in_r2scan": {"lattice_angstrom": [[-8.019, 0.0, 0.0], [-4.01, -12.029, 0.0], [-0.982, 2.311, 37.1]], "species": ["Ni", "Ni", "Ni", "Ni", "Ni", "B", "Ni", "B", "Ni", "Ni", "Ni", "Ni", "B", "B", "B", "B", "Ni", "Ni", "Ni", "Ni", "B", "B", "Ni", "Ni", "Ni", "Ni", "Ni", "Ni", "Ni", "As", "Ni", "Ni", "Ni", "Ni", "Ni", "Ni", "Ni", "As", "As", "As", "As", "As", "Ga", "Ga", "Ga", "Ga", "Ga", "Ga", "As", "As", "As", "As", "As", "As", "Ga", "Ga", "Ga", "Ga", "Ga", "Ga", "As", "As", "As", "As", "As", "As", "Ga", "Ga", "Ga", "Ga", "Ga", "Ga", "As", "As", "As", "As", "As", "As", "Ga", "Ga", "Ga", "Ga", "Ga", "Ga", "As", "As", "As", "As", "As", "As", "Ga", "Ga", "Ga", "Ga", "Ga", "Ga", "As", "As", "As", "As", "As", "As", "Ga", "Ga", "Ga", "Ga", "Ga", "Ga", "As", "As", "As", "As", "As", "As", "Ga", "Ga", "Ga", "Ga", "Ga", "Ga", "As", "As", "As", "As", "As", "As", "Ga", "Ga", "Ga", "Ga", "Ga", "Ga", "As", "As", "As", "As", "As", "As", "Ni", "Ni", "Ni", "Ni", "Ni", "Ni", "Ni", "Ni", "Ni", "Ni", "Ni", "Ni", "Ni", "B", "B", "Ni", "Ni", "Ni", "Ni", "B", "B", "B", "Ni", "B", "Ni", "Ni", "Ni", "Ni", "B", "B", "Ni", "Ni", "Ni", "Ni", "Ni", "Ni", "Ni", "Ni", "Ni", "Ni", "Ni", "Ni", "Ni", "Ni", "Ni", "B", "B", "Ni", "Ni", "Ni", "Ni", "B", "B", "B", "B", "Ni", "Ni", "Ni", "Ni", "B", "B", "Ni", "Ni", "Ni", "Ni", "Ni", "Ni", "Ni", "Ni", "Ni", "Ni", "Ni", "Ni", "Ni", "Ni", "Ni", "Ni", "B", "B", "Ni", "Ni", "Ni", "Ni", "B", "B", "B", "B", "Ni", "Ni", "Ni", "Ni", "B", "B", "Ni", "Ni", "Ni", "Ni", "Ni", "Ni", "Ni", "Ni", "Ni", "Ni"], "cartesian_positions_angstrom": [[-8.239, -8.753, -15.12], [-2.177, -2.77, -15.092], [-10.054, -10.642, -15.078], [-4.005, -4.642, -15.011], [-6.528, -0.982, -14.605], [-0.809, -1.403, -14.594], [-4.569, -6.969, -14.603], [-6.842, -7.413, -14.557], [-4.418, -2.184, -14.237], [-10.516, -8.114, -14.262], [-8.482, -6.43, -14.188], [-2.476, -0.473, -14.17], [-5.593, -10.736, -14.141], [-7.441, -4.717, -14.068], [-2.877, -6.124, -13.877], [-4.786, -0.334, -13.792], [-7.897, -2.855, -13.704], [-7.823, -10.62, -13.72], [-5.916, -8.853, -13.679], [-1.783, -4.56, -13.571], [-9.512, -9.572, -13.51], [-3.457, -3.64, -13.416], [-3.831, -10.125, -13.411], [-5.693, -4.072, -13.222], [-0.26, -0.499, -12.854], [-6.29, -6.442, -12.8], [-8.099, -8.394, -12.661], [-9.951, -11.355, -12.589], [-2.161, -2.306, -12.538], [-4.215, -7.776, -12.41], [-6.007, -1.746, -12.299], [-9.907, -6.692, -12.223], [-3.883, -5.278, -12.097], [-7.929, -4.748, -12.106], [-5.964, -10.79, -12.131], [-3.799, -0.558, -12.048], [-10.387, -9.05, -11.76], [-4.199, -2.916, -11.45], [-8.058, -2.521, -11.409], [-8.079, -10.346, -11.264], [-3.854, -10.861, -11.152], [-7.911, -6.794, -11.043], [-5.609, -5.702, -10.409], [-2.436, -5.825, -10.128], [-2.142, -1.885, -10.066], [-6.081, -1.883, -9.89], [-5.892, -9.999, -9.805], [-9.99, -9.933, -9.577], [-5.894, -7.836, -8.665], [-6.017, -3.987, -8.593], [-2.05, -3.928, -8.592], [-10.059, -7.792, -8.46], [-2.018, -0.008, -8.454], [-5.996, 0.011, -8.359], [-7.929, -7.94, -7.192], [-8.043, -4.039, -7.178], [-4.027, -4.001, -7.138], [-4.032, -8.012, -7.061], [-0.031, -0.041, -7.014], [-3.969, -0.008, -6.984], [-8.011, -5.999, -5.686], [-8.019, -2.065, -5.67], [-4.016, -5.992, -5.667], [-4.011, -2.039, -5.647], [-8.006, -9.957, -5.696], [-4.018, -10.026, -5.656], [-6.015, -10.024, -4.253], [-6.015, -6.015, -4.253], [-10.024, -10.024, -4.253], [-10.024, -6.015, -4.253], [-2.005, -2.005, -4.253], [-6.015, -2.005, -4.253], [-6.015, -8.019, -2.835], [-6.015, -4.01, -2.835], [-10.024, -8.019, -2.835], [-2.005, -4.01, -2.835], [-2.005, 0.0, -2.835], [-6.015, 0.0, -2.835], [-4.01, -12.029, -1.418], [-4.01, -8.019, -1.418], [-8.019, -12.029, -1.418], [-8.019, -8.019, -1.418], [-8.019, -4.01, -1.418], [-4.01, -4.01, -1.418], [-4.01, -10.024, 0.0], [-4.01, -6.015, 0.0], [-8.019, -10.024, 0.0], [-8.019, -6.015, 0.0], [-8.019, -2.005, 0.0], [-4.01, -2.005, 0.0], [-6.015, -2.005, 1.418], [-10.024, -10.024, 1.418], [-2.005, -2.005, 1.418], [-6.015, -10.024, 1.418], [-6.015, -6.015, 1.418], [-2.005, -6.015, 1.418], [-10.024, -12.029, 2.835], [-10.024, -8.019, 2.835], [-6.015, -12.029, 2.835], [-6.015, -8.019, 2.835], [-6.015, -4.01, 2.835], [-2.005, -4.01, 2.835], [-4.01, -4.01, 4.253], [-8.019, -12.029, 4.253], [-8.019, -4.01, 4.253], [-4.01, -12.029, 4.253], [-4.01, -8.019, 4.253], [-8.019, -8.019, 4.253], [-4.014, -2.017, 5.671], [-8.009, -10.026, 5.677], [-8.011, -2.019, 5.688], [-3.979, -10.033, 5.668], [-4.026, -6.0, 5.649], [-8.044, -5.998, 5.7], [-5.983, -10.028, 7.066], [-6.002, -5.972, 7.085], [-10.006, -10.048, 7.111], [-2.012, -2.057, 7.09], [-2.067, -5.946, 7.105], [-6.002, -2.06, 7.119], [-10.089, -7.985, 8.466], [-5.97, -7.998, 8.453], [-1.978, -0.028, 8.464], [-5.918, -0.052, 8.532], [-5.978, -4.033, 8.614], [-2.144, -3.985, 8.625], [-8.024, -7.94, 9.747], [-7.979, -0.206, 9.824], [-8.075, -4.138, 9.878], [-4.023, -8.052, 9.958], [-7.91, -11.911, 9.973], [-4.091, -3.772, 10.305], [-8.161, -9.842, 11.23], [-4.142, -10.292, 11.392], [-7.711, -2.047, 11.479], [-7.901, -6.343, 11.624], [-3.767, -5.928, 11.659], [-3.397, -1.006, 12.175], [-8.162, -4.137, 12.227], [-4.194, -8.129, 12.32], [-6.134, -9.802, 12.406], [-5.732, -1.282, 12.501], [-10.141, -9.59, 12.513], [-9.962, -7.012, 12.625], [-4.122, -3.202, 12.677], [-7.96, -0.235, 12.823], [-5.879, -6.432, 12.865], [-1.61, -2.29, 13.045], [-7.859, -8.36, 13.248], [-8.32, -10.969, 13.339], [-2.372, -4.683, 13.432], [-10.405, -11.293, 13.539], [-4.566, -5.064, 13.568], [-6.255, -4.14, 13.801], [-6.096, -11.865, 13.818], [-4.136, -10.099, 13.874], [-8.166, -5.855, 13.941], [-3.015, -8.455, 13.958], [-5.356, -2.442, 14.096], [-8.602, -3.957, 14.224], [-7.498, -2.214, 14.319], [-6.674, -10.043, 14.331], [-3.676, -6.593, 14.404], [-5.615, -8.308, 14.431], [-5.601, -0.539, 14.726], [-3.525, -1.671, 14.676], [-1.174, -1.27, 14.768], [-7.223, -7.299, 14.85], [-9.529, -7.68, 14.931], [-9.99, -10.09, 15.156], [-4.063, -4.038, 15.184], [-11.858, -11.932, 15.332], [-5.875, -5.919, 15.329], [-1.744, -3.016, 15.497], [-7.718, -9.015, 15.658], [-1.859, -5.366, 15.745], [-7.794, -11.341, 15.738], [-5.709, -2.485, 16.037], [-3.687, -8.492, 15.899], [-7.553, -4.266, 16.003], [-5.502, -10.309, 16.056], [-8.008, -6.612, 16.532], [-2.015, -0.671, 16.454], [-10.38, -7.116, 16.605], [-4.304, -1.084, 16.479], [-4.007, -6.107, 16.848], [-5.98, -0.107, 16.989], [-5.908, -7.858, 16.863], [-7.948, -1.842, 16.811], [-3.041, -4.376, 16.953], [-9.021, -10.399, 16.964], [-6.247, -5.992, 17.33], [-0.255, 0.02, 17.319], [-3.399, -2.512, 17.418], [-9.383, -8.538, 17.46], [-5.308, -4.271, 17.461], [-11.312, -10.273, 17.4], [-6.993, -3.265, 17.71], [-4.969, -9.3, 17.742], [-9.304, -3.709, 17.787], [-7.281, -9.748, 17.858], [-9.793, -6.084, 18.232], [-3.768, -0.098, 18.21], [-3.608, -7.933, 18.311], [-5.609, -1.94, 18.398], [-7.465, -5.005, 18.535], [-5.453, -11.044, 18.544], [-7.576, -7.37, 18.765], [-1.565, -1.361, 18.742], [-3.415, -4.449, 18.938], [-9.447, -10.493, 18.954], [-5.246, -6.29, 19.089], [-7.266, -0.294, 19.103], [-5.75, -8.68, 19.469], [-7.767, -2.682, 19.461], [-8.091, -9.134, 19.555], [-2.034, -3.102, 19.542], [-9.762, -8.143, 19.868], [-3.711, -2.121, 19.871], [-3.65, -9.873, 19.857], [-5.64, -3.865, 19.901], [-8.787, -6.42, 19.991], [-2.762, -0.401, 19.996], [-4.022, -7.988, 20.282], [-6.051, -1.995, 20.342], [-9.136, -4.54, 20.439], [-7.124, -10.56, 20.452], [-3.036, -6.269, 20.41], [-5.041, -0.281, 20.433], [-4.685, -5.287, 20.785], [-10.722, -11.302, 20.766], [-7.056, -5.722, 20.808], [-5.023, -11.761, 20.811], [-7.559, -8.094, 21.2], [-1.496, -2.099, 21.252], [-9.347, -9.956, 21.352], [-3.318, -3.917, 21.327], [-5.239, -7.038, 21.492], [-7.202, -1.019, 21.587], [-5.347, -9.392, 21.734], [-7.329, -3.367, 21.734]]}}], "notes_on_the_results": {"notes": ["in cell 1 the two interfaces together are rich in the semiconductor's anions, as the search could choose among a face's endings and add atoms; a real contact with fewer to draw on could have another barrier", "the search could add or remove atoms at the chemical potentials given, as if from a reservoir, and the interface energy includes what that gained; had the two crystals been their only source, with pure elements left over, the same cells would give 1.48 J/m², or less if those elements reacted in turn", "the calculated gap is 0.2 to 0.4 eV narrower than the measured one"]}, "run_times": ["structure search with the learned potential PET-MAD, 2 runs (199 to 241 atoms): 795 to 1,160 s each on 16 vCPUs (AMD EPYC, Intel Xeon).", "r²SCAN relaxation in our DFT code (241 atoms): 333 s on 60 vCPUs (Intel Xeon).", "r²SCAN single point in our DFT code (241 atoms): 725 s on 60 vCPUs (AMD EPYC)."]}